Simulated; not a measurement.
{"formula": "Sr2MnReN4", "space_group": "Pmmn", "property": "magnetic ground state among collinear orders", "method": {"name": "r²SCAN", "program": "dft", "known_error": "On metals of V to Ni other than oxides and halides in our tests, it told rightly whether a magnet has a net moment or is an antiferromagnet in 82 of 96, made strong magnets' net moments 14% too large on average, and gave moments to 13 of 22 that have no magnetic order. Its competing phases and elements may have used any of our builds. Put on one zero, their energies agreed within 0.13 meV per atom in nine of ten, but about one magnetic run in fifty ended in another state."}, "notes": ["The moments are spins alone, and a site's is that within a sphere whose radius is about 0.4 of its atom's shortest bond.", "A label such as N1 counts that element's sites, in the structure's order.", "The values with spin–orbit coupling rest on a further run, with no atom moved and the spins started along c. All the others leave it out.", "Plain r²SCAN's moments in the antiferromagnetic metals that we tested were about right where the measured ones are large, but 1 to 2 μB too high where those are about 2 μB or less. Plain r²SCAN also gives moments, small or large, to many metals that have no magnetic order."], "caution": "Some of these results are doubtful; see the notes after them.", "values": {"magnetic_order": "antiferromagnetic", "kind_of_order_is_decided_in_this_method": true, "net_moment_μB_per_formula_unit": 0.0, "site_moments_μB": {"Mn": [3.49, -3.49], "Re": [0.17, -0.17], "N1": [0.06, -0.06], "N2": [0.04, -0.04]}, "with_spin_orbit": {"sizes_of_spin_moments_μB": {"Mn": 3.49, "Re": 0.17}}, "without_it_on_the_same_k_points": {"sizes_of_spin_moments_μB": {"Mn": 3.49, "Re": 0.17}}, "list_of_orders": [{"order": "the ground state's order (spins opposed in all of the Mn–Mn pairs at 5.32 Å, all at 5.74 Å and none at 6.12 Å)", "energy_meV_per_magnetic_atom": -37}, {"order": "spins opposed in half of the Mn–Mn pairs at 5.32 Å, half at 5.74 Å and none at 6.12 Å", "energy_meV_per_magnetic_atom": -31}, {"order": "spins opposed in all of the Mn–Mn pairs at 5.32 Å, none at 5.74 Å and all at 6.12 Å", "energy_meV_per_magnetic_atom": -31}, {"order": "spins opposed in half of the Mn–Mn pairs at 5.32 Å, half at 5.74 Å and all at 6.12 Å", "energy_meV_per_magnetic_atom": -16.8}, {"order": "parallel spins", "energy_meV_per_magnetic_atom": 0}]}, "structure": {"origin_choice": 2, "cell": {"a": 5.779, "b": 7.112, "c": 6.131}, "sites": [["Sr", "4e", 0.25, 0.0025, 0.2409], ["Mn", "2a", 0.25, 0.25, 0.7824], ["Re", "2b", 0.25, 0.75, 0.7985], ["N", "4e", 0.25, 0.524, 0.6541], ["N", "4f", 0.5074, 0.25, 0.0007]], "relaxed_in": "r²SCAN", "starting_structure": "a calculated one from the Alexandria database"}, "ground_state": {"method": "r²SCAN", "program": "dft", "energy_above_hull_meV_per_atom": 35}, "notes_on_the_results": {"notes": ["By their coarse meshes of k-points, the list's energies can be several meV off.", "Spins are opposed in all of the Mn–Mn pairs at 5.30 Å and in all at 5.74 Å. The spins form alternating (010) layers, 3.6 Å apart. The pairs that N bridges at over 140° are Mn–N–Re at 3.87 Å (179°), all opposed.", "This is the lowest state found from ten collinear starts. The list's distances and energies, per Mn, are from rougher runs with fewer k-points, on the structure relaxed from parallel spins. With the two compared states relaxed and with the full k-points, this state lies 45 meV per Mn below parallel spins. The list leaves out further states, from +4.2 up.", "Without a U, r²SCAN may turn an insulating nitride with moments into a metal: in our tests HSE06 opened a gap of over 0.3 eV in 12 of 40 such metals."]}}